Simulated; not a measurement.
{"formula": "SrRh5P3", "space_group": "Cmcm", "property": "electric field gradients and quadrupole couplings", "method": {"name": "r²SCAN", "program": "dft", "known_error": "In our tests on 74 crystals, 83 quadrupole couplings of various elements lay typically 10% from the measured ones, and within 25% four times in five, though small ones can be far off."}, "notes": ["The gradients are for atoms at rest. Vzz is the tensor's principal value of largest size. A coupling is the size of eQVzz/h, for the isotope's tabulated quadrupole moment Q (Stone, IAEA, INDC(NDS)-0833, 2021). A site's number counts its element's sites in the structure's order."], "structure": {"cell": {"a": 3.891, "b": 12.095, "c": 12.194}, "sites": [["Sr", "4c", 0, 0.1549, 0.25], ["Rh", "4a", 0, 0, 0], ["Rh", "8f", 0, 0.2078, 0.5729], ["Rh", "8f", 0, 0.4388, 0.14], ["P", "4c", 0, 0.888, 0.25], ["P", "8f", 0, 0.388, 0.5423]], "relaxed_in": "r²SCAN", "starting_structure": "a calculated one from the Alexandria database"}, "values": {"sites": {"Sr": {"Vzz_1e21_V_per_m2": 1.85, "asymmetry": 0.29, "Vzz_axis": "along a", "isotope": "87Sr", "quadrupole_coupling_size_MHz": 13.7, "highest_NQR_line_MHz": 2.26}, "Rh1": {"Vzz_1e21_V_per_m2": 6.13, "asymmetry": 0.04}, "Rh2": {"Vzz_1e21_V_per_m2": -3.86, "asymmetry": 0.52}, "Rh3": {"Vzz_1e21_V_per_m2": 10.4, "asymmetry": 0.58}, "P1": {"Vzz_1e21_V_per_m2": 2.47, "asymmetry": 0.65}, "P2": {"Vzz_1e21_V_per_m2": -3.48, "asymmetry": 0.38}}}, "ground_state": {"method": "r²SCAN", "program": "dft", "energy_above_hull_meV_per_atom": 78, "magnetic_order": "none"}, "notes_on_the_results": {"notes": ["At Rh1, Rh2, Rh3, P1 and P2, a coarser mesh of k-points may change the gradient by up to a quarter, or by 0.04 × 10²¹ V/m² where it is small."]}, "run_times": {"this_property": ["r²SCAN single point with electric field gradients, 2 runs (18 atoms): 18 s (324 k-points) and 37 s (640 k-points) on 16 vCPUs (Intel Xeon)."]}}